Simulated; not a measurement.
{"material": "amorphous B₀.₈Ti₀.₂O₁.₃₇N₀.₁₅ on Si", "family": "amorphous insulators on silicon, germanium and other cubic channels", "design": {"channel": "Si", "host": "B", "guest": "Ti", "share": 0.2, "nitrogen": 0.1}, "what": "one periodic stack of amorphous B₀.₈Ti₀.₂O₁.₃₇N₀.₁₅ and Si(001), with two interfaces", "formula": "Ti11B44N10O89Si88", "method": "A stack is periodic, with two abrupt interfaces on Si(001), and has no native oxide, interlayer, hydrogen or fixed charge. The insulator has just enough extra anions to take the electrons of the faces' cut bonds. The insulator was melted and quenched between the faces by the learned potential PET-MAD, with every mass set to 25 u, under restraints that keep the channel whole, its back bonds free of anions, the anions apart and the film unpolarised. Then r²SCAN relaxed it for up to about eight steps at one k-point, with the channel's inner planes held, and lined up the two sides by the potentials at their atoms. The insulator's edges are medians over 6 cells of the glass alone, which PET-MAD quenched and r²SCAN relaxed. They are from PBE0 with 1/ε∞ of exact exchange, in one snapshot of PET-MAD's zero-point and 300 K vibrations. The channel's edges are HSE06's at r²SCAN's lattice, with the valence edge raised as spin–orbit coupling raises r²SCAN's. The code is our DFT code, but for the channel's lattice and spin–orbit shift and the glass's ε∞, which are VASP's.", "check_against_measurements": {"summary": "This method failed its check, against internal photoemission from one group on 12 channels and photoemission from seven groups on silicon. Between channels, a change in the insulator's conduction edge over the channel's valence edge was 0.68 eV off (root mean square), where 0.5 was allowed and predicting no change gives 0.70. A change of insulator was 0.69 eV off for electrons, against 0.64, and 0.87 for holes, against 0.92. Without silica, both were about twice as far off as predicting no change. Against internal photoemission, the conduction edges of insulators other than silica lay 0.5 eV too low on silicon, on average, and 0.5 eV too high on germanium. Barriers for holes were 0.7 eV too high on average, and Al₂O₃'s and HfO₂'s on silicon 0.9 to 2.3 eV too high. Nine of the alloy channels weren't compared, SiGe among them. The channel's gap, which the barrier for electrons subtracts, is unchecked, as are the density, the permittivity and the bonds.", "properties": {}}, "caveats": ["The potential feels no long-range field, and it sets where the ions near the interface end up, and so the interface's dipole. Melting eight pairs again in r²SCAN moved their mean barriers by up to 0.7 eV, and the standard errors leave that out.", "A stack has a gap if r²SCAN gives it over 0.3 eV at its one k-point. The others are averaged in, and the mean is unsound if they are the majority.", "By our own rule, a cell is partly crystallised if its cations' strongest Bragg peak is over half a perfect crystal's. Glassy ones have 0.15 to 0.4 of it, and some lie between.", "The hybrid's gaps of these glasses can miss those of real films by about 2 eV either way. Silica's is 9.9 eV against a measured 8.9 (Afanas'ev and Stesmans, 2000)."], "this_stack": {"electron_barrier_ev": 2.056, "hole_barrier_ev": 3.606, "r2scan_gap_at_one_k_point_ev": 0.696}, "mean_of_all_stacks": {"electron_barrier_ev": 1.487, "hole_barrier_ev": 4.179, "percent_with_a_gap": 60.0}, "partly_crystallised": false, "strongest_bragg_peak_of_the_cations": 0.177, "mean_atom_of_the_channel_faces": {"bonds_to_insulator_anions": 1.938, "bonds_to_insulator_cations": 0.125, "bonds_along_the_face": 0.0, "share_with_under_four_bonds": 0.062}, "largest_force_left_ev_angstrom": 0.09, "quench_ps": 14.1, "structure_from_learned_potential": {"lattice_angstrom": [[10.88, 0.0, 0.0], [0.0, 10.88, 0.0], [0.0, 0.0, 33.036]], "sites_fractional": [["Si", 0.0115, 0.0278, 0.4113], ["Si", 0.2262, 0.2217, 0.4133], ["Si", 0.0207, 0.5141, 0.4091], ["Si", 0.229, 0.7268, 0.4112], ["Si", 0.5275, 0.0154, 0.4094], ["Si", 0.7397, 0.2275, 0.4077], ["Si", 0.5114, 0.51, 0.4055], ["Si", 0.7177, 0.7104, 0.4159], ["Si", 0.1273, 0.3679, 0.3712], ["Si", 0.3716, 0.1184, 0.3727], ["Si", 0.1204, 0.8763, 0.3736], ["Si", 0.3742, 0.6285, 0.3686], ["Si", 0.6269, 0.3693, 0.3686], ["Si", 0.8782, 0.1257, 0.3663], ["Si", 0.6286, 0.8651, 0.3716], ["Si", 0.8693, 0.6202, 0.3723], ["Si", 0.0016, 0.2527, 0.328], ["Si", 0.2482, 0.9952, 0.3306], ["Si", 0.9955, 0.7502, 0.3312], ["Si", 0.2496, 0.4976, 0.3296], ["Si", 0.4955, 0.2458, 0.3299], ["Si", 0.7502, 0.9947, 0.3293], ["Si", 0.5, 0.7517, 0.3287], ["Si", 0.7504, 0.4974, 0.329], ["Si", 0.125, 0.125, 0.2882], ["Si", 0.375, 0.375, 0.2882], ["Si", 0.125, 0.625, 0.2882], ["Si", 0.375, 0.875, 0.2882], ["Si", 0.625, 0.125, 0.2882], ["Si", 0.875, 0.375, 0.2882], ["Si", 0.625, 0.625, 0.2882], ["Si", 0.875, 0.875, 0.2882], ["Si", 0.0, 0.0, 0.247], ["Si", 0.25, 0.25, 0.247], ["Si", 0.0, 0.5, 0.247], ["Si", 0.25, 0.75, 0.247], ["Si", 0.5, 0.0, 0.247], ["Si", 0.75, 0.25, 0.247], ["Si", 0.5, 0.5, 0.247], ["Si", 0.75, 0.75, 0.247], ["Si", 0.125, 0.375, 0.2058], ["Si", 0.375, 0.125, 0.2058], ["Si", 0.125, 0.875, 0.2058], ["Si", 0.375, 0.625, 0.2058], ["Si", 0.625, 0.375, 0.2058], ["Si", 0.875, 0.125, 0.2058], ["Si", 0.625, 0.875, 0.2058], ["Si", 0.875, 0.625, 0.2058], ["Si", 0.0, 0.25, 0.1647], ["Si", 0.25, 0.0, 0.1647], ["Si", 0.0, 0.75, 0.1647], ["Si", 0.25, 0.5, 0.1647], ["Si", 0.5, 0.25, 0.1647], ["Si", 0.75, 0.0, 0.1647], ["Si", 0.5, 0.75, 0.1647], ["Si", 0.75, 0.5, 0.1647], ["Si", 0.125, 0.125, 0.1235], ["Si", 0.375, 0.375, 0.1235], ["Si", 0.125, 0.625, 0.1235], ["Si", 0.375, 0.875, 0.1235], ["Si", 0.625, 0.125, 0.1235], ["Si", 0.875, 0.375, 0.1235], ["Si", 0.625, 0.625, 0.1235], ["Si", 0.875, 0.875, 0.1235], ["Si", 0.0052, 0.9978, 0.0807], ["Si", 0.2535, 0.2445, 0.0801], ["Si", 0.9951, 0.4998, 0.0829], ["Si", 0.2479, 0.7527, 0.0837], ["Si", 0.4988, 0.0003, 0.0837], ["Si", 0.7484, 0.2556, 0.0817], ["Si", 0.4996, 0.4947, 0.0825], ["Si", 0.7526, 0.7513, 0.0841], ["Si", 0.1247, 0.3798, 0.0419], ["Si", 0.3775, 0.1115, 0.0382], ["Si", 0.135, 0.8745, 0.0384], ["Si", 0.3709, 0.6234, 0.0451], ["Si", 0.6242, 0.3778, 0.0384], ["Si", 0.8712, 0.124, 0.0418], ["Si", 0.6272, 0.8762, 0.0449], ["Si", 0.8694, 0.6256, 0.0424], ["Si", 0.0151, 0.2348, 0.0059], ["Si", 0.2974, 0.9498, 0.9937], ["Si", 0.0144, 0.7303, 0.0032], ["Si", 0.223, 0.5324, 0.003], ["Si", 0.525, 0.2202, 0.0007], ["Si", 0.728, 0.015, 0.0017], ["Si", 0.5042, 0.7441, 0.0076], ["Si", 0.7125, 0.5443, 0.0003], ["B", 0.4928, 0.3512, 0.7781], ["B", 0.11, 0.8356, 0.6743], ["B", 0.6357, 0.0279, 0.8242], ["O", 0.6645, 0.7755, 0.6946], ["Ti", 0.75, 0.7854, 0.5846], ["Ti", 0.6401, 0.0837, 0.5935], ["N", 0.6096, 0.3586, 0.6687], ["O", 0.8199, 0.7914, 0.6443], ["O", 0.5401, 0.963, 0.4579], ["O", 0.9406, 0.4094, 0.597], ["O", 0.8556, 0.5912, 0.5002], ["B", 0.4536, 0.7577, 0.8861], ["B", 0.9485, 0.5348, 0.5972], ["O", 0.6059, 0.3094, 0.7678], ["B", 0.2953, 0.9261, 0.9092], ["B", 0.7744, 0.7394, 0.6797], ["O", 0.9306, 0.9692, 0.5186], ["O", 0.5421, 0.4762, 0.5304], ["O", 0.5513, 0.0479, 0.8542], ["O", 0.9433, 0.7914, 0.9645], ["B", 0.969, 0.5589, 0.4866], ["O", 0.6091, 0.2494, 0.8759], ["N", 0.8956, 0.5983, 0.8262], ["B", 0.221, 0.9432, 0.8353], ["O", 0.8388, 0.2517, 0.7396], ["B", 0.8112, 0.51, 0.8426], ["O", 0.8675, 0.2404, 0.5135], ["O", 0.2679, 0.7552, 0.458], ["N", 0.2498, 0.9836, 0.9458], ["O", 0.7657, 0.7509, 0.4608], ["O", 0.071, 0.17, 0.8798], ["O", 0.2616, 0.7422, 0.5497], ["O", 0.9988, 0.2082, 0.6607], ["Ti", 0.9873, 0.7604, 0.6233], ["O", 0.39, 0.1359, 0.6329], ["B", 0.3281, 0.3493, 0.8252], ["Ti", 0.6252, 0.4117, 0.8614], ["B", 0.7155, 0.8304, 0.7974], ["N", 0.3261, 0.4668, 0.8446], ["B", 0.4234, 0.5572, 0.8432], ["O", 0.5469, 0.469, 0.9106], ["O", 0.0658, 0.5897, 0.6088], ["O", 0.0537, 0.1935, 0.7307], ["B", 0.5375, 0.4526, 0.6773], ["O", 0.4275, 0.4336, 0.4374], ["B", 0.1558, 0.5057, 0.6228], ["B", 0.8363, 0.1897, 0.5502], ["B", 0.6245, 0.7481, 0.7334], ["O", 0.2981, 0.3147, 0.9133], ["B", 0.3969, 0.337, 0.4621], ["N", 0.9261, 0.1165, 0.5742], ["O", 0.8174, 0.8218, 0.8223], ["O", 0.9781, 0.4773, 0.455], ["Ti", 0.0991, 0.178, 0.8261], ["O", 0.6108, 0.6067, 0.4257], ["O", 0.2291, 0.4557, 0.594], ["O", 0.2208, 0.2866, 0.8208], ["O", 0.2124, 0.9576, 0.8779], ["O", 0.6297, 0.1189, 0.9862], ["B", 0.5033, 0.8352, 0.6157], ["O", 0.4724, 0.3025, 0.4927], ["B", 0.9033, 0.9029, 0.9508], ["B", 0.3336, 0.7393, 0.8195], ["O", 0.7409, 0.0149, 0.4871], ["B", 0.5333, 0.1514, 0.8765], ["O", 0.1568, 0.2502, 0.595], ["B", 0.2576, 0.4265, 0.9266], ["Ti", 0.6432, 0.5909, 0.9244], ["O", 0.1615, 0.907, 0.7034], ["O", 0.6862, 0.1461, 0.6471], ["O", 0.6279, 0.9144, 0.8062], ["O", 0.3873, 0.8055, 0.6035], ["B", 0.3622, 0.7219, 0.5737], ["N", 0.6421, 0.1176, 0.4263], ["O", 0.1179, 0.8668, 0.6332], ["O", 0.0304, 0.7465, 0.8257], ["B", 0.0257, 0.6177, 0.8295], ["O", 0.1171, 0.6293, 0.9877], ["B", 0.9013, 0.732, 0.8243], ["O", 0.341, 0.5407, 0.5093], ["O", 0.5166, 0.9551, 0.6315], ["O", 0.718, 0.113, 0.8111], ["O", 0.4316, 0.439, 0.7569], ["Ti", 0.7533, 0.2642, 0.7895], ["B", 0.5663, 0.376, 0.5072], ["B", 0.7869, 0.2924, 0.4863], ["O", 0.9747, 0.9688, 0.9251], ["N", 0.6008, 0.6465, 0.9826], ["O", 0.1189, 0.1238, 0.4271], ["O", 0.5089, 0.7127, 0.7399], ["O", 0.2374, 0.5796, 0.7175], ["N", 0.3941, 0.6864, 0.8544], ["B", 0.8654, 0.9907, 0.4845], ["N", 0.7735, 0.3934, 0.8274], ["B", 0.6476, 0.0331, 0.4604], ["B", 0.6519, 0.2516, 0.6593], ["O", 0.4927, 0.1205, 0.5701], ["Ti", 0.3891, 0.5937, 0.7412], ["B", 0.9279, 0.9873, 0.56], ["O", 0.186, 0.1151, 0.6817], ["B", 0.4386, 0.5444, 0.5358], ["O", 0.837, 0.6465, 0.6996], ["O", 0.7696, 0.5073, 0.957], ["O", 0.6018, 0.7631, 0.6084], ["B", 0.0766, 0.1713, 0.6909], ["B", 0.1417, 0.5324, 0.6984], ["O", 0.3667, 0.2919, 0.5835], ["B", 0.2516, 0.3316, 0.5918], ["O", 0.8682, 0.6283, 0.5922], ["O", 0.9272, 0.8794, 0.5823], ["O", 0.3229, 0.665, 0.7867], ["O", 0.4354, 0.2968, 0.8111], ["O", 0.5644, 0.7257, 0.9015], ["O", 0.4394, 0.6246, 0.5677], ["O", 0.746, 0.5418, 0.8778], ["O", 0.7214, 0.2044, 0.5653], ["O", 0.7302, 0.7397, 0.5317], ["O", 0.2845, 0.4662, 0.9643], ["B", 0.9624, 0.6399, 0.6997], ["B", 0.2077, 0.5032, 0.8609], ["O", 0.4696, 0.5419, 0.6843], ["O", 0.7032, 0.9486, 0.5749], ["B", 0.3975, 0.2471, 0.9256], ["O", 0.1185, 0.5398, 0.8353], ["O", 0.685, 0.3535, 0.498], ["O", 0.4048, 0.8438, 0.9875], ["O", 0.29, 0.8575, 0.8175], ["O", 0.351, 0.9718, 0.6778], ["O", 0.0222, 0.5375, 0.7132], ["O", 0.0749, 0.1735, 0.9667], ["O", 0.9632, 0.2194, 0.795], ["O", 0.162, 0.4714, 0.6616], ["O", 0.1856, 0.4969, 0.9016], ["O", 0.1584, 0.0282, 0.8134], ["O", 0.7092, 0.7575, 0.7644], ["O", 0.8169, 0.2812, 0.4464], ["O", 0.3954, 0.8578, 0.9035], ["O", 0.7929, 0.9513, 0.9627], ["B", 0.9519, 0.2231, 0.7529], ["B", 0.4137, 0.1805, 0.5946], ["B", 0.7829, 0.6936, 0.498], ["O", 0.2918, 0.2715, 0.4547], ["Ti", 0.2279, 0.6624, 0.503], ["Ti", 0.9964, 0.2452, 0.6074], ["O", 0.5362, 0.5212, 0.8302], ["O", 0.0708, 0.6062, 0.5049], ["O", 0.4544, 0.2713, 0.9611], ["O", 0.9251, 0.9808, 0.4481], ["B", 0.4167, 0.0214, 0.6474], ["N", 0.0304, 0.7331, 0.6791], ["B", 0.2323, 0.0016, 0.6883], ["O", 0.4299, 0.1519, 0.9007], ["O", 0.1262, 0.6183, 0.4166], ["Ti", 0.1047, 0.0688, 0.9219]]}, "structure_after_r2scan": {"lattice_angstrom": [[10.88, 0.0, 0.0], [0.0, 10.88, 0.0], [0.0, 0.0, 33.036]], "sites_fractional": [["Si", 0.0134, 0.0329, 0.4109], ["Si", 0.2284, 0.225, 0.4129], ["Si", 0.0213, 0.5198, 0.41], ["Si", 0.2294, 0.7311, 0.4092], ["Si", 0.5297, 0.0203, 0.4098], ["Si", 0.7419, 0.2342, 0.4057], ["Si", 0.5114, 0.517, 0.4044], ["Si", 0.7169, 0.7167, 0.4137], ["Si", 0.1268, 0.3715, 0.3721], ["Si", 0.3724, 0.1204, 0.3728], ["Si", 0.1191, 0.8797, 0.3731], ["Si", 0.3741, 0.6326, 0.3674], ["Si", 0.6258, 0.3743, 0.3683], ["Si", 0.8797, 0.1285, 0.3657], ["Si", 0.6272, 0.8699, 0.3711], ["Si", 0.8702, 0.6234, 0.3723], ["Si", 0.004, 0.255, 0.3277], ["Si", 0.2489, 0.997, 0.3302], ["Si", 0.9965, 0.7513, 0.3307], ["Si", 0.2497, 0.4985, 0.3294], ["Si", 0.4966, 0.2473, 0.3297], ["Si", 0.7512, 0.9964, 0.3289], ["Si", 0.5016, 0.754, 0.3279], ["Si", 0.7517, 0.4996, 0.3286], ["Si", 0.125, 0.125, 0.2882], ["Si", 0.375, 0.375, 0.2882], ["Si", 0.125, 0.625, 0.2882], ["Si", 0.375, 0.875, 0.2882], ["Si", 0.625, 0.125, 0.2882], ["Si", 0.875, 0.375, 0.2882], ["Si", 0.625, 0.625, 0.2882], ["Si", 0.875, 0.875, 0.2882], ["Si", 0.0, 0.0, 0.247], ["Si", 0.25, 0.25, 0.247], ["Si", 0.0, 0.5, 0.247], ["Si", 0.25, 0.75, 0.247], ["Si", 0.5, 0.0, 0.247], ["Si", 0.75, 0.25, 0.247], ["Si", 0.5, 0.5, 0.247], ["Si", 0.75, 0.75, 0.247], ["Si", 0.125, 0.375, 0.2058], ["Si", 0.375, 0.125, 0.2058], ["Si", 0.125, 0.875, 0.2058], ["Si", 0.375, 0.625, 0.2058], ["Si", 0.625, 0.375, 0.2058], ["Si", 0.875, 0.125, 0.2058], ["Si", 0.625, 0.875, 0.2058], ["Si", 0.875, 0.625, 0.2058], ["Si", 0.0, 0.25, 0.1647], ["Si", 0.25, 0.0, 0.1647], ["Si", 0.0, 0.75, 0.1647], ["Si", 0.25, 0.5, 0.1647], ["Si", 0.5, 0.25, 0.1647], ["Si", 0.75, 0.0, 0.1647], ["Si", 0.5, 0.75, 0.1647], ["Si", 0.75, 0.5, 0.1647], ["Si", 0.125, 0.125, 0.1235], ["Si", 0.375, 0.375, 0.1235], ["Si", 0.125, 0.625, 0.1235], ["Si", 0.375, 0.875, 0.1235], ["Si", 0.625, 0.125, 0.1235], ["Si", 0.875, 0.375, 0.1235], ["Si", 0.625, 0.625, 0.1235], ["Si", 0.875, 0.875, 0.1235], ["Si", 0.0063, 0.997, 0.081], ["Si", 0.2538, 0.2443, 0.0805], ["Si", 0.9938, 0.502, 0.083], ["Si", 0.2478, 0.752, 0.0836], ["Si", 0.4979, 0.0019, 0.0838], ["Si", 0.7482, 0.2562, 0.0819], ["Si", 0.4997, 0.4949, 0.0822], ["Si", 0.7523, 0.7519, 0.0837], ["Si", 0.1269, 0.3832, 0.0429], ["Si", 0.378, 0.1142, 0.0378], ["Si", 0.1347, 0.8748, 0.038], ["Si", 0.3711, 0.624, 0.0448], ["Si", 0.6258, 0.3792, 0.0378], ["Si", 0.8698, 0.122, 0.0425], ["Si", 0.625, 0.8777, 0.0452], ["Si", 0.8695, 0.6274, 0.0412], ["Si", 0.018, 0.2343, 0.0088], ["Si", 0.2958, 0.9545, 0.9941], ["Si", 0.0174, 0.7299, 0.0023], ["Si", 0.2253, 0.5313, 0.0025], ["Si", 0.5278, 0.2209, 0.0008], ["Si", 0.7275, 0.0138, 0.0023], ["Si", 0.5008, 0.7486, 0.0074], ["Si", 0.7113, 0.5471, 0.9993], ["B", 0.4855, 0.416, 0.7659], ["B", 0.1178, 0.8701, 0.6721], ["B", 0.6322, 0.0662, 0.8128], ["O", 0.6628, 0.8161, 0.6863], ["Ti", 0.7582, 0.8339, 0.5811], ["Ti", 0.6315, 0.1297, 0.5884], ["N", 0.5458, 0.4358, 0.652], ["O", 0.8238, 0.8369, 0.6391], ["O", 0.547, 0.9717, 0.4585], ["O", 0.9424, 0.4526, 0.5979], ["O", 0.8566, 0.6165, 0.4992], ["B", 0.4517, 0.7831, 0.8863], ["B", 0.9579, 0.577, 0.5961], ["O", 0.5988, 0.3629, 0.7637], ["B", 0.2951, 0.9498, 0.9093], ["B", 0.7735, 0.7789, 0.6726], ["O", 0.9396, 0.0217, 0.5182], ["O", 0.5477, 0.4974, 0.5271], ["O", 0.5472, 0.0775, 0.8433], ["O", 0.9537, 0.7927, 0.9624], ["B", 0.9682, 0.5755, 0.4865], ["O", 0.5626, 0.2935, 0.8534], ["N", 0.8951, 0.6397, 0.8254], ["B", 0.2239, 0.9796, 0.8356], ["O", 0.8454, 0.3074, 0.7402], ["B", 0.8098, 0.5508, 0.8413], ["O", 0.8697, 0.2812, 0.5124], ["O", 0.2724, 0.7677, 0.4553], ["N", 0.2475, 0.9978, 0.9467], ["O", 0.7631, 0.7682, 0.4576], ["O", 0.0683, 0.1895, 0.8817], ["O", 0.264, 0.7614, 0.5456], ["O", 0.0004, 0.2447, 0.6622], ["Ti", 0.996, 0.8042, 0.6197], ["O", 0.358, 0.1497, 0.617], ["B", 0.3099, 0.3966, 0.8146], ["Ti", 0.6167, 0.4512, 0.8567], ["B", 0.7127, 0.8664, 0.7877], ["N", 0.3195, 0.505, 0.8391], ["B", 0.4176, 0.5931, 0.8385], ["O", 0.5484, 0.4872, 0.908], ["O", 0.0774, 0.6267, 0.6067], ["O", 0.0532, 0.2274, 0.7326], ["B", 0.4865, 0.5372, 0.6621], ["O", 0.4224, 0.4445, 0.436], ["B", 0.1671, 0.5415, 0.6197], ["B", 0.8344, 0.2352, 0.549], ["B", 0.6181, 0.7963, 0.7249], ["O", 0.318, 0.3284, 0.9092], ["B", 0.3988, 0.3463, 0.4608], ["N", 0.9203, 0.164, 0.575], ["O", 0.8102, 0.8587, 0.8141], ["O", 0.9743, 0.4893, 0.4561], ["Ti", 0.0937, 0.211, 0.8279], ["O", 0.6108, 0.6133, 0.425], ["O", 0.2355, 0.4858, 0.5904], ["O", 0.2049, 0.3281, 0.8201], ["O", 0.2115, 0.9843, 0.8782], ["O", 0.6319, 0.1192, 0.986], ["B", 0.5063, 0.872, 0.609], ["O", 0.478, 0.3195, 0.4911], ["B", 0.9064, 0.9041, 0.9513], ["B", 0.3386, 0.7808, 0.8182], ["O", 0.7462, 0.0389, 0.4869], ["B", 0.5236, 0.1808, 0.8651], ["O", 0.1472, 0.2879, 0.5944], ["B", 0.2699, 0.4344, 0.9249], ["Ti", 0.6437, 0.6094, 0.9243], ["O", 0.1678, 0.9441, 0.7009], ["O", 0.6254, 0.2171, 0.6401], ["O", 0.6287, 0.9565, 0.7926], ["O", 0.3918, 0.8367, 0.5969], ["B", 0.3682, 0.7482, 0.5685], ["N", 0.6438, 0.1252, 0.4247], ["O", 0.1342, 0.8964, 0.6309], ["O", 0.0227, 0.795, 0.8271], ["B", 0.023, 0.6665, 0.833], ["O", 0.119, 0.6275, 0.9872], ["B", 0.896, 0.7728, 0.821], ["O", 0.344, 0.5584, 0.5074], ["O", 0.5127, 0.9927, 0.6243], ["O", 0.7135, 0.1544, 0.8024], ["O", 0.4595, 0.5185, 0.7437], ["Ti", 0.7426, 0.3126, 0.7857], ["B", 0.5705, 0.3982, 0.5031], ["B", 0.791, 0.3186, 0.4821], ["O", 0.9716, 0.9784, 0.9261], ["N", 0.6001, 0.6512, 0.9832], ["O", 0.1207, 0.1281, 0.4271], ["O", 0.497, 0.7866, 0.7308], ["O", 0.2223, 0.6279, 0.7178], ["N", 0.3944, 0.7203, 0.8524], ["B", 0.8709, 0.0183, 0.4843], ["N", 0.7722, 0.4337, 0.8259], ["B", 0.6519, 0.0461, 0.46], ["B", 0.5882, 0.3262, 0.6473], ["O", 0.4907, 0.1501, 0.56], ["Ti", 0.3828, 0.6623, 0.7342], ["B", 0.9333, 0.0378, 0.5595], ["O", 0.189, 0.1556, 0.6832], ["B", 0.4447, 0.5668, 0.5325], ["O", 0.8333, 0.6823, 0.6908], ["O", 0.7666, 0.5158, 0.9551], ["O", 0.6077, 0.8039, 0.6022], ["B", 0.0781, 0.209, 0.6927], ["B", 0.1419, 0.5729, 0.694], ["O", 0.3484, 0.3116, 0.5695], ["B", 0.2441, 0.3611, 0.5853], ["O", 0.8818, 0.6733, 0.5902], ["O", 0.9377, 0.928, 0.5811], ["O", 0.33, 0.7126, 0.7839], ["O", 0.3934, 0.3572, 0.787], ["O", 0.5559, 0.7428, 0.904], ["O", 0.4487, 0.6532, 0.5627], ["O", 0.7419, 0.5827, 0.8757], ["O", 0.7185, 0.2523, 0.5631], ["O", 0.7492, 0.7835, 0.5286], ["O", 0.2891, 0.4649, 0.9642], ["B", 0.9588, 0.677, 0.6926], ["B", 0.209, 0.536, 0.8617], ["O", 0.4299, 0.6331, 0.671], ["O", 0.7123, 0.9971, 0.5741], ["B", 0.4138, 0.2597, 0.924], ["O", 0.1172, 0.5962, 0.843], ["O", 0.6863, 0.3814, 0.4892], ["O", 0.4006, 0.8465, 0.9866], ["O", 0.2978, 0.8997, 0.817], ["O", 0.3528, 0.0139, 0.6725], ["O", 0.0168, 0.57, 0.7025], ["O", 0.0755, 0.1817, 0.9682], ["O", 0.9584, 0.2479, 0.7963], ["O", 0.1818, 0.5131, 0.6588], ["O", 0.1969, 0.5087, 0.9018], ["O", 0.1622, 0.0661, 0.8142], ["O", 0.7035, 0.7884, 0.7559], ["O", 0.8239, 0.2869, 0.4436], ["O", 0.3977, 0.8869, 0.9025], ["O", 0.7938, 0.943, 0.9648], ["B", 0.9522, 0.2626, 0.7546], ["B", 0.3963, 0.2011, 0.581], ["B", 0.789, 0.7217, 0.4955], ["O", 0.2973, 0.2746, 0.454], ["Ti", 0.2286, 0.6769, 0.5], ["Ti", 0.9901, 0.2883, 0.6095], ["O", 0.5299, 0.5553, 0.8247], ["O", 0.0722, 0.6195, 0.5045], ["O", 0.4593, 0.2778, 0.9616], ["O", 0.9281, 0.9883, 0.4486], ["B", 0.4049, 0.0523, 0.6378], ["N", 0.0284, 0.7769, 0.6766], ["B", 0.236, 0.0411, 0.6859], ["O", 0.4574, 0.1668, 0.9], ["O", 0.1297, 0.6214, 0.4185], ["Ti", 0.0999, 0.0808, 0.9222]]}, "definitions": "The barrier for holes is the channel's valence edge less the insulator's, and that for electrons is the insulator's conduction edge less the channel's. By our own rule, the glass's valence edge passes over one filled level for every 20 anions, which in oxides usually puts it 0.2 to 0.7 eV under the highest, and with nitrogen can put it further. Its conduction edge passes over up to as many empty levels that are spread over fewer than ten atoms.", "run_times": ["r²SCAN and HSE06 on the channel's crystal in our DFT code (8 atoms): 26 s on 16 vCPUs (Intel Xeon).", "melt, quench and vibrations of the glass with PET-MAD, 6 runs (126 atoms): 2,942 to 3,735 s each on 4 vCPUs (AMD EPYC).", "r²SCAN relaxation of the glass in our DFT code, 6 runs (126 atoms): 288 to 784 s each on 16 vCPUs (AMD EPYC, Intel Xeon).", "levels of the glass in our DFT code, once with HSE06 and twice with dielectric-dependent PBE0, 6 runs (126 atoms): 261 to 479 s each on 16 vCPUs (AMD EPYC, Intel Xeon).", "melt and quench of the insulator on the channel with PET-MAD, 10 runs (242 atoms): 743 to 1,336 s each on 16 vCPUs (AMD EPYC, Intel Xeon).", "r²SCAN relaxation of the stack in our DFT code, 10 runs (242 atoms): 150 to 382 s each on 16 vCPUs (AMD EPYC, Intel Xeon)."]}